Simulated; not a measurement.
{"material": "amorphous SiO₂/largely crystalline HfO₂ with an oxide layer of Mg", "family": "dipole layers between amorphous silica and largely crystalline hafnia", "design": {"dopant": "Mg", "codopant": null, "share": 50}, "added_cations_1e14_per_cm2": {"Mg": 7.26}, "method": "Learned potentials made this structure. NEP89 quenched the two films, and PET-MAD relaxed them, and then, with every mass set to 25 u, melted the middle of the stack at 5000 K, held it at 3200 K for 4.5 ps, cooled it to 1400 K in 9 ps and then to 100 K, and relaxed it. r²SCAN at 500 eV (PAW, Γ point, dipole correction) then relaxed it for up to 12 steps, towards 0.12 eV/Å. Atoms tagged 0 stayed where the potentials put them, and those tagged 2 moved as one body. A threshold shift is the vacuum step of a blank, which is the same stack with a layer of HfO₂, less this stack's.", "check_against_measurements": "This method missed its check: for six elements, differences between mean shifts were 0.32 V off, where 0.25 was allowed and predicting no change gives 0.44. That supports a large change's direction, and not its size. The other quantities are unchecked.", "limits": "There is no silicon channel, gate metal or fixed charge, and the layer was put at the interface by hand. The potentials have no explicit long-range electrostatics. PET-MAD's energies favour large dipoles more than r²SCAN's do, so it probably exaggerates differences between layers. The slab's free faces can set its gap.", "note": "This is one small glass. Its step scatters by about 0.8 V from glass to glass, so only the mean of many is a prediction. A state's shares are as the DFT code divides it among the atoms, and another division would give other shares.", "caution": "Some of these results are doubtful; see the notes after them.", "zero_of_the_shifts": "The blank only adds HfO₂ to HfO₂, which should shift nothing, yet its vacuum step lies 0.26 ± 0.05 V from that of the stack with no layer, for an unknown cause. So the zero of these shifts is unsure by about that much, and those from the blank were mostly more negative than the measured ones.", "threshold_shift_of_all_cells_V": {"mean": -0.404, "standard_error": 0.085, "cells": 128, "mean_from_the_stack_with_no_layer": -0.139}, "r2SCAN": {"vacuum_step_hafnia_less_silica_eV": 1.568, "slab_gap_eV": 2.398, "highest_filled_state_shares": {"O": 0.95, "Si": 0.0, "Hf": 0.05, "Mg": 0.0}, "lowest_empty_state_shares": {"O": 0.66, "Si": 0.27, "Hf": 0.0, "Mg": 0.07}, "threshold_shift_V": -3.429, "largest_force_left_eV_per_angstrom": 0.081, "dopants": {"Mg": {"effective_coordination_number": 4.13, "oxygen_bond_angstrom": 2.013, "share_of_its_oxygens_on_Si": 0.5, "share_of_its_oxygens_on_Hf": 0.5}}, "Si_O_Si_bridges": 42, "oxygens_on_one_Si": 12, "O_O_bonds": 0}, "structure_from_the_learned_potentials": {"cell_angstrom": [10.5, 10.5, 28.0], "elements": "O O O O Si O Si O O O O O Si O O Si Si Si O Si Si O O O Si O Si O O Si O O O Si O O O O O Si Si O O Si O O O O O Si Si O O O O O O Si Si O Si O O O Si Si O O Si O O Si O Hf Hf O O O O O O O O O O O O Hf O O Hf Hf O O O Hf Hf O O Hf O Hf Hf O Hf Hf Hf Hf O O Hf O Hf O O O O O O O O O O Hf O O O O Hf Hf Hf Hf O O O O Hf O Hf O O Hf O O Mg Mg O O O O Mg Mg O Mg O Mg Mg Mg O O", "tags": "0100111100100001010001101111000100100000111011001000101111110001101011012121122222111221122212221112111211211122221211112111212221121222222121111111111111111111", "positions_angstrom": [[7.958, 3.794, 7.663], [6.313, 8.652, 10.019], [5.118, 6.359, 5.363], [9.864, 5.05, 6.112], [2.885, 9.602, 9.69], [3.173, 3.338, 9.436], [5.801, 6.359, 12.961], [8.541, 9.098, 11.773], [9.252, 0.925, 7.814], [0.346, 1.408, 5.681], [2.201, 2.264, 12.922], [6.62, 9.999, 7.677], [1.799, 3.466, 8.625], [5.679, 4.941, 7.452], [5.818, 0.955, 5.504], [1.003, 5.735, 12.771], [1.825, 1.175, 6.359], [7.389, 8.083, 11.087], [1.164, 7.209, 6.57], [4.845, 2.131, 6.054], [5.746, 4.946, 5.819], [6.341, 3.823, 9.716], [4.98, 1.672, 10.631], [1.703, 10.051, 6.364], [10.139, 9.424, 11.316], [3.281, 8.91, 13.651], [10.294, 3.724, 11.038], [8.751, 4.242, 10.717], [5.318, 7.782, 7.692], [0.31, 5.913, 7.144], [3.46, 8.271, 6.018], [0.566, 3.114, 9.723], [8.858, 8.914, 8.843], [5.643, 9.071, 8.626], [3.172, 8.614, 10.927], [2.117, 8.838, 8.443], [7.311, 4.863, 5.354], [4.976, 3.59, 5.302], [1.847, 2.175, 7.647], [2.095, 8.552, 6.844], [9.455, 7.526, 9.416], [7.838, 3.59, 17.928], [7.492, 0.811, 9.797], [9.296, 1.217, 6.185], [0.692, 5.055, 11.313], [6.491, 5.142, 12.05], [4.357, 10.012, 8.944], [9.771, 6.56, 8.169], [8.224, 6.925, 10.316], [6.4, 3.652, 8.136], [5.002, 7.804, 6.092], [8.697, 2.614, 5.608], [0.081, 8.071, 10.479], [8.28, 0.032, 5.635], [9.982, 0.173, 10.279], [7.124, 2.58, 11.841], [4.323, 6.72, 12.362], [8.829, 0.082, 9.13], [6.461, 1.235, 11.032], [10.134, 5.762, 13.556], [6.719, 10.214, 6.039], [3.318, 1.574, 5.781], [5.481, 2.404, 7.564], [0.45, 9.853, 12.603], [2.626, 3.44, 13.986], [8.514, 4.124, 6.166], [2.473, 0.595, 10.053], [6.064, 8.851, 5.415], [7.194, 4.07, 11.073], [6.672, 7.704, 12.471], [1.253, 4.799, 7.876], [3.184, 7.876, 12.404], [6.385, 2.35, 20.874], [9.07, 9.451, 18.527], [7.849, 2.347, 22.266], [10.379, 2.17, 16.816], [4.923, 8.604, 16.541], [1.132, 5.85, 20.877], [1.132, 9.354, 20.874], [1.134, 2.353, 20.883], [9.107, 9.363, 20.676], [3.896, 7.604, 22.633], [8.177, 0.706, 17.762], [0.136, 5.567, 16.769], [2.456, 5.77, 17.79], [6.702, 4.095, 22.696], [3.859, 9.364, 20.677], [5.49, 2.176, 14.977], [2.283, 2.319, 18.047], [3.894, 4.102, 22.643], [5.272, 7.598, 21.167], [7.854, 5.847, 22.265], [2.248, 4.884, 13.38], [1.457, 7.602, 22.686], [9.11, 2.351, 20.684], [5.266, 0.6, 21.166], [6.952, 4.451, 16.504], [3.646, 0.506, 16.806], [5.073, 0.556, 19.029], [0.016, 0.603, 21.168], [5.259, 2.924, 16.738], [6.689, 7.537, 16.314], [4.199, 9.38, 18.264], [6.707, 7.598, 22.692], [4.251, 5.83, 18.575], [7.421, 9.912, 13.682], [7.854, 9.352, 22.262], [4.201, 2.217, 18.369], [8.749, 0.826, 14.143], [10.469, 0.628, 19.084], [2.604, 5.85, 22.262], [6.381, 9.349, 20.877], [2.603, 2.351, 22.271], [9.142, 4.102, 22.64], [4.876, 4.015, 19.064], [1.45, 0.6, 22.695], [0.054, 3.81, 18.976], [0.749, 7.733, 15.525], [2.266, 9.082, 17.853], [7.568, 8.365, 17.843], [9.141, 0.599, 22.641], [10.358, 7.803, 18.917], [7.18, 3.18, 14.812], [1.054, 7.325, 17.412], [6.699, 0.6, 22.692], [5.811, 0.222, 14.675], [3.892, 0.603, 22.639], [1.453, 4.104, 22.698], [0.019, 7.603, 21.164], [9.185, 2.299, 18.597], [1.448, 0.501, 17.078], [0.018, 4.099, 21.172], [7.822, 8.558, 14.989], [9.109, 5.853, 20.68], [9.146, 7.604, 22.633], [3.861, 5.848, 20.68], [2.603, 9.355, 22.261], [3.859, 2.355, 20.685], [5.266, 4.096, 21.171], [10.273, 9.745, 16.939], [6.383, 5.846, 20.881], [1.064, 3.909, 17.223], [4.884, 7.645, 19.064], [8.06, 5.99, 16.081], [9.203, 0.65, 16.062], [3.041, 2.15, 11.204], [10.083, 2.705, 12.307], [1.689, 7.234, 12.608], [5.898, 6.258, 14.523], [5.662, 5.842, 17.167], [9.747, 6.45, 15.252], [4.127, 9.767, 15.207], [2.01, 3.352, 15.463], [8.46, 2.648, 13.393], [1.319, 0.315, 15.096], [1.294, 8.978, 14.192], [0.624, 1.204, 13.368], [4.039, 1.578, 8.961], [6.406, 0.061, 12.084], [4.255, 3.241, 13.956]]}, "structure_after_r2SCAN": {"cell_angstrom": [10.5, 10.5, 28.0], "elements": "O O O O Si O Si O O O O O Si O O Si Si Si O Si Si O O O Si O Si O O Si O O O Si O O O O O Si Si O O Si O O O O O Si Si O O O O O O Si Si O Si O O O Si Si O O Si O O Si O Hf Hf O O O O O O O O O O O O Hf O O Hf Hf O O O Hf Hf O O Hf O Hf Hf O Hf Hf Hf Hf O O Hf O Hf O O O O O O O O O O Hf O O O O Hf Hf Hf Hf O O O O Hf O Hf O O Hf O O Mg Mg O O O O Mg Mg O Mg O Mg Mg Mg O O", "tags": "0100111100100001010001101111000100100000111011001000101111110001101011012121122222111221122212221112111211211122221211112111212221121222222121111111111111111111", "positions_angstrom": [[7.958, 3.794, 7.663], [6.302, 8.709, 10.037], [5.118, 6.359, 5.363], [9.864, 5.05, 6.112], [2.893, 9.591, 9.698], [3.178, 3.313, 9.434], [5.862, 6.335, 12.837], [8.595, 9.051, 11.701], [9.252, 0.925, 7.814], [0.346, 1.408, 5.681], [2.198, 2.021, 12.924], [6.62, 9.999, 7.677], [1.799, 3.466, 8.625], [5.679, 4.941, 7.452], [5.818, 0.955, 5.504], [1.248, 5.403, 12.743], [1.825, 1.175, 6.359], [7.409, 8.086, 11.033], [1.164, 7.209, 6.57], [4.845, 2.131, 6.054], [5.746, 4.946, 5.819], [6.421, 3.844, 9.706], [5.079, 1.602, 10.632], [1.703, 10.051, 6.364], [10.224, 9.318, 11.287], [3.386, 8.624, 13.616], [10.382, 3.549, 11.0], [8.916, 4.276, 10.675], [5.318, 7.782, 7.692], [0.31, 5.913, 7.144], [3.46, 8.271, 6.018], [0.51, 3.014, 9.581], [8.858, 8.914, 8.843], [5.643, 9.071, 8.626], [3.169, 8.559, 10.891], [2.117, 8.838, 8.443], [7.311, 4.863, 5.354], [4.976, 3.59, 5.302], [1.847, 2.175, 7.647], [2.095, 8.552, 6.844], [9.436, 7.508, 9.397], [8.16, 2.926, 17.884], [7.58, 0.761, 9.853], [9.296, 1.217, 6.185], [1.013, 4.696, 11.281], [6.657, 5.196, 11.963], [4.357, 10.012, 8.944], [9.771, 6.56, 8.169], [8.17, 6.905, 10.238], [6.4, 3.652, 8.136], [5.002, 7.804, 6.092], [8.697, 2.614, 5.608], [0.095, 7.955, 10.439], [8.28, 0.032, 5.635], [10.106, 0.078, 10.253], [7.261, 2.638, 11.759], [4.44, 6.609, 12.094], [8.903, 0.072, 9.155], [6.574, 1.266, 11.087], [10.337, 5.309, 13.435], [6.719, 10.214, 6.039], [3.318, 1.574, 5.781], [5.481, 2.404, 7.564], [0.598, 9.588, 12.56], [2.824, 3.124, 13.961], [8.514, 4.124, 6.166], [2.518, 0.588, 10.073], [6.064, 8.851, 5.415], [7.358, 4.105, 11.024], [6.7, 7.759, 12.437], [1.253, 4.799, 7.876], [3.25, 7.696, 12.302], [6.781, 1.652, 20.779], [9.385, 8.709, 18.466], [8.245, 1.65, 22.172], [10.719, 1.587, 16.795], [5.266, 8.039, 16.548], [1.528, 5.152, 20.783], [1.528, 8.657, 20.779], [1.53, 1.655, 20.789], [9.503, 8.665, 20.582], [4.292, 6.906, 22.538], [8.609, -0.008, 17.679], [0.351, 4.996, 16.732], [2.721, 5.164, 17.727], [7.098, 3.398, 22.601], [4.255, 8.666, 20.583], [5.654, 1.677, 14.75], [2.616, 1.783, 18.011], [4.29, 3.404, 22.549], [5.668, 6.9, 21.073], [8.25, 5.149, 22.171], [2.518, 4.619, 13.404], [1.853, 6.905, 22.591], [9.506, 1.653, 20.59], [5.662, -0.098, 21.071], [7.188, 3.769, 16.508], [3.819, -0.133, 16.841], [5.432, -0.103, 18.929], [0.412, -0.095, 21.074], [5.477, 2.284, 16.561], [6.956, 6.93, 16.187], [4.511, 8.703, 18.296], [7.103, 6.9, 22.597], [4.533, 5.162, 18.49], [7.595, 9.544, 13.734], [8.25, 8.654, 22.168], [4.522, 1.562, 18.296], [9.02, 0.411, 14.106], [10.938, -0.035, 18.956], [3.0, 5.152, 22.168], [6.777, 8.652, 20.783], [2.999, 1.654, 22.177], [9.538, 3.404, 22.545], [5.261, 3.357, 18.926], [1.846, -0.098, 22.6], [0.367, 3.17, 18.936], [1.047, 7.095, 15.341], [2.606, 8.376, 17.824], [7.958, 7.59, 17.737], [9.537, -0.098, 22.546], [10.704, 7.11, 18.869], [7.324, 2.68, 14.701], [1.328, 6.789, 17.28], [7.095, -0.098, 22.597], [5.974, -0.301, 14.742], [4.288, -0.095, 22.545], [1.849, 3.406, 22.603], [0.415, 6.905, 21.07], [9.523, 1.634, 18.507], [1.719, -0.085, 17.186], [0.414, 3.402, 21.077], [8.106, 8.159, 14.952], [9.505, 5.155, 20.586], [9.542, 6.906, 22.539], [4.257, 5.15, 20.585], [2.999, 8.657, 22.167], [4.255, 1.657, 20.591], [5.662, 3.399, 21.076], [10.658, 8.924, 16.928], [6.779, 5.148, 20.786], [1.375, 3.404, 17.24], [5.242, 6.942, 18.974], [8.193, 5.296, 15.771], [9.698, -0.076, 15.948], [3.142, 2.106, 11.267], [10.121, 2.444, 12.16], [1.818, 6.939, 12.492], [5.886, 6.273, 14.388], [5.894, 5.216, 17.004], [9.986, 5.826, 15.198], [4.371, 9.162, 15.266], [2.33, 2.953, 15.456], [8.568, 2.208, 13.282], [1.301, -0.158, 15.146], [1.392, 8.576, 14.189], [0.73, 0.869, 13.473], [4.06, 1.569, 9.002], [6.638, 0.313, 12.352], [4.424, 2.801, 13.73]]}, "notes_on_the_results": {"known_limit": "The melt's height was fixed by an assumed volume for each oxide, mostly near its crystal's, so the added thickness largely repeats that input, and says little about which volumes suit a glass. Also, the blank's own HfO₂ opens about two Si–O–Si bridges a cell, and leaves about four more oxygens on one Si, so a gain in bridges against the blank needn't mean that a layer makes any. "}, "run_times": ["melt and quench of 2 cells with the learned potential PET-MAD, 64 runs (160 atoms): 1,959 to 4,689 s each on 4 vCPUs (AMD EPYC, Intel Xeon).", "r²SCAN relaxation, 128 runs (160 atoms): 95 to 532 s each on 16 vCPUs (AMD EPYC, Intel Xeon).", "HSE06 single point, 4 runs (160 atoms): 400 to 609 s each on 16 vCPUs (AMD EPYC, Intel Xeon)."]}